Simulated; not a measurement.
{"formula": "Pd2HfSn", "space_group": "Pmmn", "property": "plasma frequency and Fermi velocity", "method": {"name": "r²SCAN", "program": "The DFT code and BoltzTraP2 26.3.1", "known_error": "In our tests on 28 metals, its plasma frequencies missed the measured ones by 13% in the median and were mostly too high, most of all in the magnets Fe and FeSn, at 1.7 and 2.6 times the measured."}, "notes": ["BoltzTraP2 interpolated the bands from 244 irreducible k-points. The sums over the Fermi surface are at 300 K, without spin–orbit coupling. The plasma frequency is Drude's, unscreened. All electrons are taken to have one mean free path λ, which isn't calculated. Correlations that make electrons heavier are left out."], "values": {"plasma_frequency_eV": 2.87, "rms_fermi_velocity_1e5_m_per_s": 4.18, "resistivity_times_mean_free_path_1e-16_ohm_m2": 26.8, "lowest_plasma_frequency_eV": 2.51, "highest_plasma_frequency_eV": 3.06, "resistivity_times_mean_free_path_along_best_axis_1e-16_ohm_m2": 23.5, "resistivity_times_mean_free_path_along_worst_axis_1e-16_ohm_m2": 33.9}, "structure": {"origin_choice": 2, "cell": {"a": 4.782, "b": 6.107, "c": 4.831}, "sites": [["Pd", "4e", 0.25, 0.0011, 0.2061], ["Hf", "2a", 0.25, 0.25, 0.7233], ["Sn", "2b", 0.25, 0.75, 0.719]], "relaxed_in": "r²SCAN", "starting_structure": "a calculated one from the Alexandria database"}, "ground_state": {"method": "r²SCAN", "program": "dft", "energy_above_hull_meV_per_atom": 53, "magnetic_order": "none"}, "notes_on_the_results": {"notes": ["The plasma frequency is 3.06 eV along a, 3.01 along b and 2.51 along c, with a root mean square of 2.87. On their own k-mesh, these sums have 0.32 states per eV and atom at the Fermi level.", "The resistivity times λ is 23.5 × 10⁻¹⁶ Ω m² along b, 25.1 along a and 33.9 along c, with a harmonic mean of 26.8."]}, "run_times": {"this_property": ["r²SCAN single point with band energies (8 atoms, 336 k-points, bands at 96 k-points): 12 s on 4 vCPUs (AMD EPYC).", "r²SCAN single point with band energies, 2 runs (8 atoms, 336 k-points): 11 s (bands at 244 k-points) and 14 s (bands at 320 k-points) on 16 vCPUs (AMD EPYC).", "BoltzTraP2, band interpolation and Boltzmann transport, 2 runs (8 atoms): 3 s (4 bands, 96 irreducible k-points) and 4 s (5 bands, 244 irreducible k-points) on 4 vCPUs (AMD EPYC).", "Together these used 7.9 vCPU-minutes."]}}